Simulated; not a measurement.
{"formula": "FeCl2", "space_group": "R-3m", "property": "the electronic and static permittivities, Born charges and optical vibrations at Γ", "method": {"name": "the dielectric response, starting from the crystal as relaxed in PBE0", "program": "our DFT code", "run_in": "PBE0", "as_run": ["Our DFT code calculated the response to a field and the vibrations at Γ by perturbation theory in PBE0, for the relaxed crystal, in its magnetic order and averaged over that order's domains. The force constants come from a coarser k-mesh than usual, on which soft polar vibrations come out too soft."], "by_quantity": ["birefringence: PBE0, of the electrons alone, at long wavelengths; in size", "refractive index: PBE0, of the electrons alone, at long wavelengths"], "in_general": "Perturbation theory gives the electronic permittivity and, except in most magnets, the Born charges. Where it can't take the ground state's functional, another stands in. Harmonic vibrations give the ions' part. Against measurements, r²SCAN's electronic permittivity was typically 5% off (HSE06's 2%), at worst 31% high or 66% low, and the top frequency 3%. Across 120 crystals, r²SCAN's static permittivity was typically 4% off below 20, and 21% above. Our DFT code gives the electrons' response and force constants. A repeat uses VASP. Our own scripts take slopes where runs give only forces or Berry phases, impose symmetry and sum rules, find the modes, and apply Gonze and Lee's formulas."}, "caution": "Some of these results are doubtful; see the notes after them.", "structure": {"cell": {"a": 3.61, "c": 19.9}, "sites": [["Fe", "3a", 0, 0, 0], ["Cl", "6c", 0, 0, 0.2647]], "relaxed_in": "PBE0", "starting_structure": "a calculated one from the Materials Project"}, "values": {"electronic_permittivity": 2.93, "static_permittivity": 5.6, "refractive_index": 1.711, "birefringence": 0.254, "lowest_optical_vibration_at_Γ_in_cm⁻¹": 135, "highest_vibration_at_Γ_without_the_longitudinal_shift_in_cm⁻¹": 265, "highest_vibration_at_Γ_with_the_longitudinal_shift_in_cm⁻¹": 287}, "notes_on_the_results": {"notes": ["Our DFT code calculated the response to a field and the vibrations at Γ by perturbation theory in PBE0, for the relaxed crystal, in its magnetic order and averaged over that order's domains. The force constants come from a coarser k-mesh than usual, on which soft polar vibrations come out too soft.", "Electronic permittivity ε∞, with the ions held: 3.21 in the plane of a and b and 2.36 along c, with a mean of 2.93. Well below the gap and above the vibrations, the mean gives a refractive index of 1.711, and the birefringence is 0.254, with the lower index for a field along c.", "Born charges in e, as means over directions: Fe +2.05 (principal values +1.15, +2.50 and +2.50), Cl −1.03 (principal values −1.25, −1.25 and −0.58).", "Static permittivity, with the ions free and the cell held: 7.00 in the plane of a and b and 2.76 along c, with a mean of 5.59. Of the 2.66 that the ions add to the mean, 2.53 comes from the vibration at 186 cm⁻¹ (kinetic energy 56% Fe and 44% Cl). The polar vibrations' mean frequency, weighted by what each adds and taken over inverse squares, is 189 cm⁻¹.", "Optical vibrations at Γ, without the longitudinal shift, in cm⁻¹: 135 (×2), 186* (×2), 236, 265*. Those marked * are infrared-active. The lowest one's kinetic energy is 100% Cl, and the highest one's 56% Fe and 44% Cl. With the field that a long polar wave brings, the highest frequency in any direction is 287 cm⁻¹."]}, "run_times": {"this_calculation": ["Our DFT code, PBE0 DFPT Γ-point phonons with their ground state (12 atoms, 20 k-points, spin-polarised): 97 min on 32 vCPUs (Intel Xeon).", "Our DFT code, PBE0 single point (12 atoms, 36 k-points, spin-polarised): 3.5 min on 16 vCPUs (AMD EPYC).", "Our DFT code, PBE0 DFPT permittivity and Born charges with their ground state (12 atoms, 36 k-points, spin-polarised): 36 min on 32 vCPUs (AMD EPYC).", "Together these used 72 vCPU-hours."]}}